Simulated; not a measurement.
{"formula": "Ba3Pt4Zn4", "space_group": "I-43m", "property": "relaxed structure and formation energy", "method": {"name": "r²SCAN", "program": "our DFT code", "known_error": "On alloys and other crystals with few anions or none in our tests, it missed measured formation enthalpies by 0.05 eV per atom and volumes by 1.5% on average. Its competing phases and elements may have used any of our builds. Put on one zero, their energies agreed within 0.13 meV per atom in nine of ten, but about one magnetic run in fifty ended in another state."}, "notes": ["A learned potential took the relaxation's first steps, and DFT finished it. No distortion of lower symmetry was looked for, except any that an order of spins or orbitals brings, so the crystal may be unstable against one.", "The values with spin–orbit coupling rest on a further run, with no atom moved. All the others leave it out. In our tests on six compounds, our DFT code and VASP differed by 0.01 eV per atom on average in the coupling's effect on the formation energy.", "The hull is built from a list of measured and predicted phases of these elements, in the same method. Most of those were relaxed by a learned potential and then loosely by DFT, which in a few left the potential's cell as it was.", "In our tests the cohesive energies of 22 transition metals missed by 0.4 eV per atom on average, and a compound carries its elements' errors in proportion.", "The states at the Fermi level are averaged over about 0.1 eV.", "The formation energy is relative to bcc Ba, fcc Pt and hcp Zn.", "Our list of phases has no other structure of this formula, so none was compared."], "values": {"formation_energy_eV_per_atom": -0.7, "energy_above_hull_meV_per_atom": 36, "cohesive_energy_eV_per_atom": 3.86, "band_gap_eV": 0.0, "states_at_fermi_level_per_eV_per_atom": 0.29, "unenhanced_sommerfeld_coefficient_mJ_per_K2_per_mol_of_atoms": 0.68, "density_g_per_cm3": 9.59, "volume_Å3_per_atom": 22.89, "magnetic_order": "none", "formation_energy_with_spin_orbit_eV_per_atom": -0.657, "band_gap_with_spin_orbit_eV": 0.0, "states_at_fermi_level_with_spin_orbit_per_eV_per_atom": 0.33, "dimensions_of_bonding": 3, "is_polar": false, "nearest_neighbours_Å": {"Pt–Zn": 2.53, "Ba–Pt": 3.27}, "neighbours": {"Ba": "8 Pt (4 at 3.27 and 4 at 3.76 Å), 4 Zn at 3.31 Å and 4 Ba at 3.98 Å", "Pt": "4 Zn (1 at 2.53 and 3 at 2.65 Å) and 6 Ba (3 at 3.27 and 3 at 3.76 Å)", "Zn": "4 Pt (1 at 2.53 and 3 at 2.65 Å), 3 Zn at 2.73 Å and 3 Ba at 3.31 Å"}, "lowest_mixture_of_other_formulas": [{"formula": "BaPtZn", "space_group": "P6_3/mmc", "share_of_atoms": 0.636, "formation_energy_eV_per_atom": -0.738, "structure_is_from": "OQMD"}, {"formula": "BaPt3Zn2", "space_group": "P6/mmm", "share_of_atoms": 0.182, "formation_energy_eV_per_atom": -0.799, "structure_is_from": "Alexandria"}, {"formula": "BaPt2Zn3", "space_group": "Cmcm", "share_of_atoms": 0.182, "formation_energy_eV_per_atom": -0.664, "structure_is_from": "Alexandria"}], "energy_above_that_mixture_meV_per_atom": 36}, "structure": {"cell": {"a": 7.956}, "sites": [["Ba", "6b", 0, 0.5, 0.5], ["Pt", "8c", 0.1952, 0.1952, 0.1952], ["Zn", "8c", 0.3786, 0.3786, 0.3786]], "relaxed_in": "r²SCAN", "before_relaxation": {"source": "a calculated one from the Alexandria database", "space_group": "I-43m", "cell": {"a": 8.061}, "sites": [["Ba", "6b", 0, 0.5, 0.5], ["Pt", "8c", 0.1936, 0.1936, 0.1936], ["Zn", "8c", 0.3768, 0.3768, 0.3768]]}}, "notes_on_the_results": {"notes": ["No lower state came from starting with parallel spins.", "Its electrons could fill whole bands, but these overlap the next by at least 1.60 eV."]}, "run_times": {"relaxation_and_ground_state": ["The learned potential PET-MAD, first guess at the structure, which DFT may not use (11 atoms): 13 s on 4 vCPUs (Intel Xeon).", "Our DFT code, r²SCAN single point, 5 runs (11 atoms): from 8 s (5×5×5 k-mesh, light settings) to 17 s (5×5×5 k-mesh, spin-polarised, light settings) on 4 vCPUs (AMD EPYC), summing to 66 s.", "Our DFT code, r²SCAN relaxation (11 atoms, 6×6×6 k-mesh, 6 steps): 24 s on 4 vCPUs (AMD EPYC).", "Our DFT code, r²SCAN single point with band energies (11 atoms, 6×6×6 k-mesh, bands at 50 k-points): 33 s on 4 vCPUs (AMD EPYC).", "Our DFT code, r²SCAN single point with density of states (11 atoms, 5×5×5 k-mesh, 10×10×10 k-mesh for the density of states): 22 s on 4 vCPUs (AMD EPYC).", "Our DFT code, r²SCAN+SOC single point with density of states (11 atoms, 5×5×5 k-mesh, 10×10×10 k-mesh for the density of states): 29 s on 16 vCPUs (AMD EPYC).", "Together these used 18 vCPU-minutes."]}}